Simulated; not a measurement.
{"formula": "Ba2IrPd3Sn4", "space_group": "P-4m2", "property": "electric field gradients and quadrupole couplings", "method": {"name": "r²SCAN", "program": "our DFT code", "known_error": "In our tests on 74 crystals, 83 quadrupole couplings of various elements lay typically 10% from the measured ones, and within 25% four times in five, though small ones can be far off."}, "notes": ["The gradients are for atoms at rest. Vzz is the tensor's principal value of largest size. A coupling is the size of eQVzz/h, for the isotope's tabulated quadrupole moment Q (Stone, IAEA, INDC(NDS)-0833, 2021). A site's number counts its element's sites in the structure's order. The gradients are calculated with harder PAW data than usual, which can change the gradients at elements other than Ir by about a tenth.", "Spin–orbit coupling is left out, which can move the gradients at and beside Ir and Sn. In our tests it moved some heavy elements' by next to nothing, and Bi's in Bi₂Se₃ by over half.", "The gradient at Ir is less sure than the known error says. In our repeats of gradients over 0.3 × 10²¹ V/m² that passed our other checks, our DFT code's and VASP's sizes differed by over a quarter at 17 of 48 sites of Ni and 12 of 44 of Ir, against 4% of all others."], "caution": "Some of these results are doubtful; see the notes after them.", "values": {"sites": {"Ba": {"Vzz_1e21_V_per_m2": -1.06, "asymmetry": 0.76, "isotope": "137Ba", "quadrupole_coupling_size_MHz": 6.06, "highest_NQR_line_MHz": 3.31}, "Pd1": {"Vzz_1e21_V_per_m2": 6.46, "asymmetry": 0.0, "isotope": "105Pd", "quadrupole_coupling_size_MHz": 103, "highest_NQR_line_MHz": 30.9}, "Pd2": {"Vzz_1e21_V_per_m2": -2.82, "asymmetry": 0.12, "isotope": "105Pd", "quadrupole_coupling_size_MHz": 45.0, "highest_NQR_line_MHz": 13.5}, "Sn1": {"Vzz_1e21_V_per_m2": -16.7, "asymmetry": 0.0}, "Sn2": {"Vzz_1e21_V_per_m2": -16.6, "asymmetry": 0.0}, "Sn3": {"Vzz_1e21_V_per_m2": 7.28, "asymmetry": 0.02}}}, "structure": {"cell": {"a": 4.677, "c": 11.06}, "sites": [["Ba", "2g", 0, 0.5, 0.2463], ["Ir", "1a", 0, 0, 0], ["Pd", "1b", 0.5, 0.5, 0], ["Pd", "2g", 0, 0.5, 0.6306], ["Sn", "1c", 0.5, 0.5, 0.5], ["Sn", "1d", 0, 0, 0.5], ["Sn", "2g", 0, 0.5, 0.8823]], "relaxed_in": "r²SCAN", "starting_structure": "a calculated one from the Alexandria database"}, "ground_state": {"method": "r²SCAN", "program": "our DFT code", "energy_above_hull_meV_per_atom": 19, "magnetic_order": "none"}, "notes_on_the_results": {"notes": ["At Ir, a coarser mesh of k-points changes the gradient by 7%.", "By Löwdin's projections, Ir's d orbitals hold 8.21 electrons, and dxy + dx²−y² − (dxz + dyz)/2 − dz² is −0.24, with z along the axis of Vzz. These counts move charge from anions to cations, so they compare only between sites with like neighbours, and to about 0.03 electron. A positive imbalance makes Vzz more positive, but uneven p orbitals, which aren't counted, often outweigh it.", "The gradient at Pd1 and Pd2 is what is left of large parts that cancel. In our repeats of gradients over 0.3 × 10²¹ V/m² that passed our other checks, our DFT code's and VASP's sizes differed by over a quarter at 3 of 36 sites of Pd and 12 of 55 of Pt.", "At Ba, Pd1, Pd2, Sn1, Sn2 and Sn3, a coarser mesh of k-points may change the gradient by up to a quarter, or by 0.04 × 10²¹ V/m² where it is small."]}, "run_times": {"this_property": ["Our DFT code, r²SCAN single point with electric field gradients, 2 runs (10 atoms, 800 eV cutoff): 75 s (768 k-points) and 1.9 min (1,620 k-points) on 16 vCPUs (AMD EPYC).", "Our DFT code, r²SCAN single point (10 atoms, 384 k-points): 55 s on 4 vCPUs (AMD EPYC).", "Together these used 53 vCPU-minutes."]}}